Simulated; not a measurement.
{"formula": "LaPd3Ge2", "space_group": "P6_3/mmc", "property": "relaxed structure and formation energy", "method": {"name": "r²SCAN", "program": "dft", "known_error": "On alloys and other crystals with few anions or none in our tests, it missed measured formation enthalpies by 0.05 eV per atom and volumes by 1.5% on average. Its competing phases and elements may have used any of our builds. Put on one zero, their energies agreed within 0.13 meV per atom in nine of ten, but about one magnetic run in fifty ended in another state."}, "notes": ["A learned potential took the relaxation's first steps, and DFT finished it. No distortion of lower symmetry was looked for, except any that an order of spins or orbitals brings, so the crystal may be unstable against one.", "The hull is built from a list of measured and predicted phases of these elements, in the same method. Most of those were relaxed by a learned potential and then loosely by DFT, which in a few left the potential's cell as it was.", "In our tests the cohesive energies of 22 transition metals missed by 0.4 eV per atom on average, and a compound carries its elements' errors in proportion.", "The states at the Fermi level are averaged over about 0.1 eV.", "A label such as Pd1 counts that element's sites, in the structure's order.", "The formation energy is relative to double hcp La, fcc Pd (ferromagnetic in r²SCAN, unlike the real metal; the moments lower that metal by about 10 meV per Pd atom) and diamond Ge."], "values": {"formation_energy_eV_per_atom": -0.775, "energy_above_hull_meV_per_atom": 60, "cohesive_energy_eV_per_atom": 4.77, "band_gap_eV": 0.0, "states_at_fermi_level_per_eV_per_atom": 0.43, "unenhanced_sommerfeld_coefficient_mJ_per_K2_per_mol_of_atoms": 1.02, "density_g_per_cm3": 8.91, "volume_Å3_per_atom": 18.74, "magnetic_order": "none", "dimensions_of_bonding": 3, "is_polar": false, "nearest_neighbours_Å": {"Pd–Ge": 2.52, "Pd–Pd": 2.76, "La–Ge": 3.2}, "neighbours": {"La": "6 Ge at 3.20 Å and 8 Pd (6 at 3.39 and 2 at 3.44 Å)", "Pd1": "6 Pd at 2.76 Å, 6 Ge at 2.90 Å and 2 La at 3.44 Å", "Pd2": "4 Ge (3 at 2.52 and 1 at 2.61 Å), 3 Pd at 2.76 Å and 3 La at 3.39 Å", "Ge": "7 Pd (3 at 2.52, 1 at 2.61 and 3 at 2.90 Å) and 3 La at 3.20 Å"}, "shortest_distances_of_other_pairs_Å": {"Ge–Ge": 3.83}, "lowest_mixture_of_other_formulas": [{"formula": "LaPd2Ge2", "space_group": "I4/mmm", "share_of_atoms": 0.5, "formation_energy_eV_per_atom": -0.886, "structure_is_from": "the Materials Project"}, {"formula": "LaPd5Ge3", "space_group": "Pnma", "share_of_atoms": 0.3, "formation_energy_eV_per_atom": -0.737, "structure_is_by_analogy": true}, {"formula": "LaPd4Ge", "space_group": "Cmmm", "share_of_atoms": 0.2, "formation_energy_eV_per_atom": -0.785, "structure_is_by_analogy": true}], "energy_above_that_mixture_meV_per_atom": 46}, "structure": {"cell": {"a": 4.342, "c": 13.773}, "sites": [["La", "2b", 0, 0, 0.25], ["Pd", "2a", 0, 0, 0], ["Pd", "4f", "1/3", "2/3", 0.084], ["Ge", "4f", "1/3", "2/3", 0.6053]], "relaxed_in": "r²SCAN", "before_relaxation": {"source": "a calculated one from the Alexandria database", "space_group": "P6_3/mmc", "cell": {"a": 4.391, "c": 13.646}, "sites": [["La", "2b", 0, 0, 0.25], ["Pd", "2a", 0, 0, 0], ["Pd", "4f", "1/3", "2/3", 0.0865], ["Ge", "4f", "1/3", "2/3", 0.6064]]}}, "notes_on_the_results": {"notes": ["The crystal lies 60 meV per atom above another structure of this formula, one from Alexandria in space group C2/m. That structure has a formation energy of −0.835 eV per atom and 18.5 Å³ per atom, and is listed with 18 atoms in its primitive cell. On its own mesh of k-points, that structure's gap is zero in r²SCAN.", "No lower state came from starting with parallel spins."]}, "run_times": {"relaxation_and_ground_state": ["The learned potential PET-MAD, first guess at the structure, which DFT may not use (12 atoms): 9 s on 4 vCPUs (AMD EPYC).", "r²SCAN single point, 5 runs (12 atoms): from 14 s (192 k-points, light settings) to 47 s (576 k-points) on 4 vCPUs (Intel Xeon), summing to 2.1 min.", "r²SCAN relaxation, 2 runs (12 atoms): 9 s (243 k-points, 5 steps) and 42 s (576 k-points, 4 steps) on 16 vCPUs (Intel Xeon).", "r²SCAN single point with band energies (12 atoms, 243 k-points, bands at 101 k-points): 12 s on 16 vCPUs (Intel Xeon).", "Together these used 26 vCPU-minutes."]}}